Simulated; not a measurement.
{"fragment": "CHNH2", "formula": "CH3N", "face": "θ-CuAl₂(101)", "about": "Part of a network of reactions for the thermal atomic layer deposition of CuAl2 on itself. The slab was cut from the crystal at rev-vdW-DF2's lattice (a = 6.044, c = 4.870 Å), and is 6.3 Å thick, with its lowest 42% of atoms held and Al and Cu outermost. In rev-vdW-DF2 its surface energy is 20% above that of the lowest face that was tried, (001), at chemical potentials midway between those of the film's equilibria with its two neighbouring solids. In rev-vdW-DF2's tests of this slab with Cl, CO and an adatom, a finer k-mesh than the energies' moved an energy of adsorption by up to 0.03 eV (2.5%), a wider cell (where the site was the same) by 0.01 eV (1.1%), and more held layers by 0.11 eV (10.4%), where the percentages are of those energies' mean size. By rev-vdW-DF2's static energies this ending would take up more Al even at the film's Al-poor limit, so a lone fragment here binds to a face that would probably be partly covered. The film is taken to be this form of the crystal, though it may grow in another, or be amorphous.", "method": "Plane-wave PAW DFT. rev-vdW-DF2 made the structures and vibrations, from starts that learned potentials proposed, and r²SCAN+rVV10, optB88-vdW and RPBE are single points on those structures. optB88-vdW is close kin to rev-vdW-DF2, so their agreement shows little, and RPBE has no dispersion, so it binds large fragments too weakly. A star marks what is adsorbed. Each fragment is alone in its cell on a clean face, where a film that grows is crowded and rough. Energies are electronic, with no zero-point energy unless they say so. The slab is Al48Cu24, with its lowest 30 atoms held, in a cell of 1.41 nm² by 22.5 Å, with a dipole correction. Its k-mesh is 2×2 shifted for structures and 3×3 shifted for energies, which are extrapolated from a Gaussian smearing of 0.2 eV. Each energy had a search for lower electronic states. rev-vdW-DF2's also tested for a magnet, and the other methods have spin only where it found one. Free molecules and solids were relaxed in rev-vdW-DF2 too, in cells and meshes of their own, and each method has one cutoff for them and the slab. Atoms count as bonded within 1.22 times the sum of their covalent radii plus 0.1 Å, and hollows of different stacking aren't told apart. Wavenumbers are with the slab held still, so by the reduced mass the stretch of a bond to one of its atoms is too low, by up to about half where that atom is much the lighter.", "search": "The learned potential PET-MAD relaxed 40 starts, which were made by docking it at random sites. It then tried 16 changes to the lowest. Another learned potential relaxed 96 more starts. DFT relaxed 5 of the proposed structures.", "known_errors": ["Against 9 binding energies of H, O and small molecules on Ru, Rh and Ir, derived from measurements, the mean absolute error was 0.33 eV (29% of the mean size) in rev-vdW-DF2, 0.49 (43%) in r²SCAN+rVV10, 0.33 (29%) in optB88-vdW and 0.29 (25%) in RPBE. In rev-vdW-DF2, all of them were too strong. RPBE's error is mostly that of NH₃ and two alkanes, which it binds too weakly or not at all. In rev-vdW-DF2, 7 differences between them of over 0.2 eV (0.61 on average) were 25% off, and 100% had the right sign. So rev-vdW-DF2 missed our pass mark (0.2 eV and 25%, with differences under 50% off and 85% right in sign). Trends between faces are barely tested. No measured case had a halogen, a precursor or a large ligand, or was on Mo or a compound.", "A random 75 early fragments were searched again, about three times as hard and from another seed. In rev-vdW-DF2 that found a state over 0.1 eV lower (3% of a mean formation energy) in 6 of them, by at most 0.8 eV. The larger ones among them had had about 50 to 65 starts on PET-MAD, where later ones have 112."], "formation_energy_eV": {"reaction": "CH4(g) + NH3(g) → CHNH2* + 2 H2(g)", "rev-vdW-DF2": 1.33, "r²SCAN+rVV10": 1.43, "optB88-vdW": 1.29, "RPBE": 2.05, "range": "0.76 eV, 50% of their mean size (0.14 eV without RPBE)", "signs": "agree"}, "in_rev-vdW-DF2": {"bonded": "C to 1 Al and 1 Cu; N to 1 Al", "bonds_to_the_slab_Å": {"C1–Al(s)": [1.96], "C1–Cu(s)": [2.03], "N3–Al(s)": [2.03]}, "own_bonds_Å": {"C1–H2": 1.1, "C1–N3": 1.5, "N3–H4": 1.03, "N3–H5": 1.03}, "bader_charge_e": -1.13, "bader_charges_e": {"C1": -0.66, "H2": 0.01, "N3": -1.2, "H4": 0.36, "H5": 0.36}, "work_function_eV": {"clean": 4.6, "with_it": 4.24}, "d_band_centre_of_the_bonded_atoms_when_clean_eV": -3.3, "largest_move_of_a_slab_atom_Å": 0.26, "poses_and_their_eV_above_it_on_the_structures_mesh": [["C to 1 Al and 1 Cu; N to 1 Al", 0.0], ["C to 1 Al and 1 Cu; N to 1 Al", 0.1], ["C to 1 Al and 1 Cu; N to 1 Al", 0.13], ["C to 1 Al and 1 Cu; N to 1 Al", 0.16], ["C to 1 Al and 1 Cu; N to 1 Al", 0.23]], "structure_Å": "C1 0.00 0.00 1.25; H2 -0.45 -0.34 2.20; N3 1.42 0.43 1.43; H4 1.94 -0.25 2.01; H5 1.53 1.35 1.89; Cu(s) 0.11 -1.38 -0.24; Al(s) -1.09 1.03 -0.01; Al(s) 2.18 0.40 -0.45"}, "run_times": ["a search for a fragment's poses with the learned potential PET-MAD (77 atoms): 138 s on 16 vCPUs (AMD EPYC).", "relaxations with a learned potential, and not DFT (77 atoms): 13 s on one shared H100.", "rev-vdW-DF2 relaxation of a slab, 6 runs (72 to 77 atoms): 53 to 166 s each on 16 vCPUs (AMD EPYC, Intel Xeon).", "rev-vdW-DF2 single point on a slab, with a search for lower electronic states, 3 runs (72 to 77 atoms): 18 to 276 s each on 16 vCPUs (AMD EPYC, Intel Xeon).", "r²SCAN+rVV10 single point on a slab, with a search for lower electronic states, 2 runs (72 to 77 atoms): 152 to 228 s each on 16 vCPUs (Intel Xeon).", "optB88-vdW single point on a slab, with a search for lower electronic states, 2 runs (72 to 77 atoms): 28 to 162 s each on 16 vCPUs (AMD EPYC, Intel Xeon).", "RPBE single point on a slab, with a search for lower electronic states, 2 runs (72 to 77 atoms): 21 to 35 s each on 16 vCPUs (AMD EPYC).", "rev-vdW-DF2 force constants of an adsorbate by finite differences in the DFT code (77 atoms): 387 s on 16 vCPUs (AMD EPYC)."]}